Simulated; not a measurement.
{"material": "amorphous Si₀.₈Ge₀.₂O₂ on 4H-SiC", "family": "amorphous insulators on GaN and silicon carbide", "design": {"channel": "4H-SiC", "host": "Si", "guest": "Ge", "share": 0.2, "nitrogen": 0}, "what": "one periodic stack of amorphous Si₀.₈Ge₀.₂O₂ and 4H-SiC(0001), with two interfaces", "formula": "C120Ge7H24O82Si148", "method": "Quenched from the melt with the learned potential PET-MAD, and partly relaxed in r²SCAN with the channel's inner planes held. The barriers use this stack's line-up, HSE06 edges for the channel, and dielectric-dependent PBE0 edges for the vibrating glass. The channel is two mirrored halves, whose backs are capped with hydrogen and face each other across a gap.", "check_against_measurements": {"summary": "Barriers for holes were compared with 18 photoemission values from three groups, mostly of simple oxides on GaN. A change of insulator within one group's values was 0.63 eV off, against 1.03 eV for predicting no change, but among the metal oxides alone it was hardly better than predicting no change. Barriers for electrons failed the same check (1.6 eV off, no better than no change), and oxynitrides, the interface's own dipole and the other properties are unchecked.", "properties": {"barrier for holes": {"bar": "missed, with an error in a change of 0.63 eV, where 0.5 was allowed and predicting no change gives 1.03", "least_change_taken_as_resolved": "0.65 eV"}}, "failed": {"barrier for electrons": "an error in a change of 1.63 eV, against a bar of 0.50 and 1.60 for predicting no change"}}, "known_limit": "Against 12 measured cases on GaN and SiC, ten of this method's conduction edges were within about 0.8 eV, as often high as low. MgO's was about 3 eV too low, and that of an oxide of Al and Ti 1.5 eV too high. So a change in the barrier for electrons between insulators was no better than predicting none.", "caveats": ["By our own rule, a cell is partly crystallised if its cations' strongest Bragg peak is over half a perfect crystal's. Glassy ones have 0.15 to 0.4 of it, and some lie between.", "The hybrid's gaps of these glasses can miss those of real films by about 2 eV either way. Silica's is 9.9 eV against a measured 8.9 (Afanas'ev and Stesmans, 2000), and MgO's barriers on GaN are 2.3 eV for holes and 0.1 for electrons, against a measured 1.2 and 2.8 (Supardan and colleagues, 2019)."], "against_photoemission": "This very pair wasn't compared. In the check's SiO₂ on 4H-SiC, the insulator's conduction edge over the channel's valence edge is 0.13 eV above one group's measured value, and the barrier for holes is 0.88 eV above one group's measured value. This design may miss by another amount.", "quench_ps": 13.8, "partly_crystallised": false, "strongest_bragg_peak_of_the_cations": 0.266, "barriers_ev": {"electrons": 1.728, "holes": 4.024}, "r2scan_gap_at_one_k_point_ev": 2.0, "largest_force_left_ev_angstrom": 0.035, "structure_from_learned_potential": {"lattice_angstrom": [[9.228, 5.328, 0.0], [-9.228, 5.328, 0.0], [0.0, 0.0, 46.309]], "sites_fractional": [["Si", 0.0016, 0.503, 0.5915], ["Si", 0.1671, 0.8341, 0.5914], ["Si", 0.9939, 0.0007, 0.5911], ["Si", 0.1673, 0.3361, 0.5904], ["Si", 0.3307, 0.668, 0.5904], ["Si", 0.3308, 0.1716, 0.5925], ["Si", 0.4986, 0.5001, 0.5914], ["Si", 0.6582, 0.8287, 0.5919], ["Si", 0.504, 0.0074, 0.5941], ["Si", 0.6681, 0.3342, 0.5925], ["Si", 0.8358, 0.6686, 0.5958], ["Si", 0.8381, 0.1663, 0.5926], ["C", 0.1653, 0.6682, 0.5765], ["C", 0.335, 0.0047, 0.5801], ["C", 0.164, 0.1667, 0.5776], ["C", 0.3344, 0.5031, 0.5772], ["C", 0.4971, 0.8377, 0.5786], ["C", 0.5007, 0.3337, 0.5783], ["C", 0.6685, 0.6661, 0.5796], ["C", 0.8266, 0.9969, 0.5777], ["C", 0.6704, 0.1688, 0.5792], ["C", 0.8334, 0.5027, 0.5797], ["C", 0.9989, 0.834, 0.5795], ["C", 0.0001, 0.3352, 0.5784], ["Si", 0.1663, 0.6667, 0.5368], ["Si", 0.3339, 0.0011, 0.5382], ["Si", 0.1663, 0.1664, 0.5372], ["Si", 0.3336, 0.5006, 0.537], ["Si", 0.4996, 0.8348, 0.5376], ["Si", 0.5001, 0.3332, 0.5376], ["Si", 0.6677, 0.6664, 0.5381], ["Si", 0.8316, 0.9993, 0.5374], ["Si", 0.6673, 0.1667, 0.538], ["Si", 0.8331, 0.501, 0.5382], ["Si", 0.9992, 0.8327, 0.5381], ["Si", 0.9998, 0.3336, 0.5375], ["C", 0.1667, 0.5, 0.5239], ["C", 0.3333, 0.8333, 0.5239], ["C", 0.1667, 1.0, 0.5239], ["C", 0.3333, 0.3333, 0.5239], ["C", 0.5, 0.6667, 0.5239], ["C", 0.5, 0.1667, 0.5239], ["C", 0.6667, 0.5, 0.5239], ["C", 0.8333, 0.8333, 0.5239], ["C", 0.6667, 1.0, 0.5239], ["C", 0.8333, 0.3333, 0.5239], ["C", 0.0, 0.6667, 0.5239], ["C", 0.0, 0.1667, 0.5239], ["Si", 0.1667, 0.5, 0.483], ["Si", 0.3333, 0.8333, 0.483], ["Si", 0.1667, 1.0, 0.483], ["Si", 0.3333, 0.3333, 0.483], ["Si", 0.5, 0.6667, 0.483], ["Si", 0.5, 0.1667, 0.483], ["Si", 0.6667, 0.5, 0.483], ["Si", 0.8333, 0.8333, 0.483], ["Si", 0.6667, 1.0, 0.483], ["Si", 0.8333, 0.3333, 0.483], ["Si", 0.0, 0.6667, 0.483], ["Si", 0.0, 0.1667, 0.483], ["C", 0.1667, 0.6667, 0.4694], ["C", 0.3333, 0.0, 0.4694], ["C", 0.1667, 0.1667, 0.4694], ["C", 0.3333, 0.5, 0.4694], ["C", 0.5, 0.8333, 0.4694], ["C", 0.5, 0.3333, 0.4694], ["C", 0.6667, 0.6667, 0.4694], ["C", 0.8333, 0.0, 0.4694], ["C", 0.6667, 0.1667, 0.4694], ["C", 0.8333, 0.5, 0.4694], ["C", 0.0, 0.8333, 0.4694], ["C", 0.0, 0.3333, 0.4694], ["Si", 0.1667, 0.6667, 0.4286], ["Si", 0.3333, 0.0, 0.4286], ["Si", 0.1667, 0.1667, 0.4286], ["Si", 0.3333, 0.5, 0.4286], ["Si", 0.5, 0.8333, 0.4286], ["Si", 0.5, 0.3333, 0.4286], ["Si", 0.6667, 0.6667, 0.4286], ["Si", 0.8333, 0.0, 0.4286], ["Si", 0.6667, 0.1667, 0.4286], ["Si", 0.8333, 0.5, 0.4286], ["Si", 0.0, 0.8333, 0.4286], ["Si", 0.0, 0.3333, 0.4286], ["C", 1.0, 0.5, 0.4152], ["C", 0.1667, 0.8333, 0.4152], ["C", 0.0, 0.0, 0.4152], ["C", 0.1667, 0.3333, 0.4152], ["C", 0.3333, 0.6667, 0.4152], ["C", 0.3333, 0.1667, 0.4152], ["C", 0.5, 0.5, 0.4152], ["C", 0.6667, 0.8333, 0.4152], ["C", 0.5, 1.0, 0.4152], ["C", 0.6667, 0.3333, 0.4152], ["C", 0.8333, 0.6667, 0.4152], ["C", 0.8333, 0.1667, 0.4152], ["Si", 1.0, 0.5, 0.3743], ["Si", 0.1667, 0.8333, 0.3743], ["Si", 0.0, 0.0, 0.3743], ["Si", 0.1667, 0.3333, 0.3743], ["Si", 0.3333, 0.6667, 0.3743], ["Si", 0.3333, 0.1667, 0.3743], ["Si", 0.5, 0.5, 0.3743], ["Si", 0.6667, 0.8333, 0.3743], ["Si", 0.5, 1.0, 0.3743], ["Si", 0.6667, 0.3333, 0.3743], ["Si", 0.8333, 0.6667, 0.3743], ["Si", 0.8333, 0.1667, 0.3743], ["C", 0.1667, 0.6667, 0.3607], ["C", 0.3333, 0.0, 0.3607], ["C", 0.1667, 0.1667, 0.3607], ["C", 0.3333, 0.5, 0.3607], ["C", 0.5, 0.8333, 0.3607], ["C", 0.5, 0.3333, 0.3607], ["C", 0.6667, 0.6667, 0.3607], ["C", 0.8333, 0.0, 0.3607], ["C", 0.6667, 0.1667, 0.3607], ["C", 0.8333, 0.5, 0.3607], ["C", 0.0, 0.8333, 0.3607], ["C", 0.0, 0.3333, 0.3607], ["H", 0.1667, 0.6667, 0.3376], ["H", 0.3333, 0.0, 0.3376], ["H", 0.1667, 0.1667, 0.3376], ["H", 0.3333, 0.5, 0.3376], ["H", 0.5, 0.8333, 0.3376], ["H", 0.5, 0.3333, 0.3376], ["H", 0.6667, 0.6667, 0.3376], ["H", 0.8333, 0.0, 0.3376], ["H", 0.6667, 0.1667, 0.3376], ["H", 0.8333, 0.5, 0.3376], ["H", 0.0, 0.8333, 0.3376], ["H", 0.0, 0.3333, 0.3376], ["Si", 0.9949, 0.5037, 0.0007], ["Si", 0.1676, 0.8409, 0.9994], ["Si", 0.0033, 0.0059, 0.0008], ["Si", 0.1739, 0.3384, 0.0005], ["Si", 0.3265, 0.6629, 0.9994], ["Si", 0.3355, 0.1702, 0.0018], ["Si", 0.5011, 0.5037, 0.0017], ["Si", 0.6743, 0.8401, 0.9989], ["Si", 0.5033, 0.0041, 0.9987], ["Si", 0.6651, 0.3359, 0.0025], ["Si", 0.8285, 0.6648, 0.9998], ["Si", 0.8401, 0.1804, 0.9985], ["C", 0.1644, 0.6717, 0.0126], ["C", 0.3366, 0.0024, 0.0137], ["C", 0.1686, 0.1706, 0.0146], ["C", 0.3357, 0.5042, 0.0144], ["C", 0.5001, 0.8335, 0.011], ["C", 0.499, 0.336, 0.0151], ["C", 0.6678, 0.672, 0.0139], ["C", 0.837, 0.0097, 0.0124], ["C", 0.6692, 0.1695, 0.0131], ["C", 0.8313, 0.5027, 0.0152], ["C", 0.9972, 0.8339, 0.0128], ["C", 0.0058, 0.3408, 0.0133], ["Si", 0.1662, 0.6679, 0.054], ["Si", 0.3341, 0.0001, 0.0544], ["Si", 0.1668, 0.1675, 0.0549], ["Si", 0.3338, 0.5008, 0.0548], ["Si", 0.4999, 0.833, 0.0534], ["Si", 0.4995, 0.3336, 0.0552], ["Si", 0.6671, 0.668, 0.0545], ["Si", 0.834, 0.0021, 0.0539], ["Si", 0.6671, 0.1667, 0.0542], ["Si", 0.8332, 0.5008, 0.0551], ["Si", 0.9992, 0.8329, 0.0541], ["Si", 0.0009, 0.3343, 0.0542], ["C", 0.1667, 0.5, 0.0678], ["C", 0.3333, 0.8333, 0.0678], ["C", 0.1667, 1.0, 0.0678], ["C", 0.3333, 0.3333, 0.0678], ["C", 0.5, 0.6667, 0.0678], ["C", 0.5, 0.1667, 0.0678], ["C", 0.6667, 0.5, 0.0678], ["C", 0.8333, 0.8333, 0.0678], ["C", 0.6667, 1.0, 0.0678], ["C", 0.8333, 0.3333, 0.0678], ["C", 0.0, 0.6667, 0.0678], ["C", 0.0, 0.1667, 0.0678], ["Si", 0.1667, 0.5, 0.1087], ["Si", 0.3333, 0.8333, 0.1087], ["Si", 0.1667, 1.0, 0.1087], ["Si", 0.3333, 0.3333, 0.1087], ["Si", 0.5, 0.6667, 0.1087], ["Si", 0.5, 0.1667, 0.1087], ["Si", 0.6667, 0.5, 0.1087], ["Si", 0.8333, 0.8333, 0.1087], ["Si", 0.6667, 1.0, 0.1087], ["Si", 0.8333, 0.3333, 0.1087], ["Si", 0.0, 0.6667, 0.1087], ["Si", 0.0, 0.1667, 0.1087], ["C", 0.1667, 0.6667, 0.1224], ["C", 0.3333, 0.0, 0.1224], ["C", 0.1667, 0.1667, 0.1224], ["C", 0.3333, 0.5, 0.1224], ["C", 0.5, 0.8333, 0.1224], ["C", 0.5, 0.3333, 0.1224], ["C", 0.6667, 0.6667, 0.1224], ["C", 0.8333, 0.0, 0.1224], ["C", 0.6667, 0.1667, 0.1224], ["C", 0.8333, 0.5, 0.1224], ["C", 0.0, 0.8333, 0.1224], ["C", 0.0, 0.3333, 0.1224], ["Si", 0.1667, 0.6667, 0.1631], ["Si", 0.3333, 0.0, 0.1631], ["Si", 0.1667, 0.1667, 0.1631], ["Si", 0.3333, 0.5, 0.1631], ["Si", 0.5, 0.8333, 0.1631], ["Si", 0.5, 0.3333, 0.1631], ["Si", 0.6667, 0.6667, 0.1631], ["Si", 0.8333, 0.0, 0.1631], ["Si", 0.6667, 0.1667, 0.1631], ["Si", 0.8333, 0.5, 0.1631], ["Si", 0.0, 0.8333, 0.1631], ["Si", 0.0, 0.3333, 0.1631], ["C", 1.0, 0.5, 0.1766], ["C", 0.1667, 0.8333, 0.1766], ["C", 0.0, 0.0, 0.1766], ["C", 0.1667, 0.3333, 0.1766], ["C", 0.3333, 0.6667, 0.1766], ["C", 0.3333, 0.1667, 0.1766], ["C", 0.5, 0.5, 0.1766], ["C", 0.6667, 0.8333, 0.1766], ["C", 0.5, 1.0, 0.1766], ["C", 0.6667, 0.3333, 0.1766], ["C", 0.8333, 0.6667, 0.1766], ["C", 0.8333, 0.1667, 0.1766], ["Si", 1.0, 0.5, 0.2175], ["Si", 0.1667, 0.8333, 0.2175], ["Si", 0.0, 0.0, 0.2175], ["Si", 0.1667, 0.3333, 0.2175], ["Si", 0.3333, 0.6667, 0.2175], ["Si", 0.3333, 0.1667, 0.2175], ["Si", 0.5, 0.5, 0.2175], ["Si", 0.6667, 0.8333, 0.2175], ["Si", 0.5, 1.0, 0.2175], ["Si", 0.6667, 0.3333, 0.2175], ["Si", 0.8333, 0.6667, 0.2175], ["Si", 0.8333, 0.1667, 0.2175], ["C", 0.1667, 0.6667, 0.2311], ["C", 0.3333, 0.0, 0.2311], ["C", 0.1667, 0.1667, 0.2311], ["C", 0.3333, 0.5, 0.2311], ["C", 0.5, 0.8333, 0.2311], ["C", 0.5, 0.3333, 0.2311], ["C", 0.6667, 0.6667, 0.2311], ["C", 0.8333, 0.0, 0.2311], ["C", 0.6667, 0.1667, 0.2311], ["C", 0.8333, 0.5, 0.2311], ["C", 0.0, 0.8333, 0.2311], ["C", 0.0, 0.3333, 0.2311], ["H", 0.1667, 0.6667, 0.2542], ["H", 0.3333, 0.0, 0.2542], ["H", 0.1667, 0.1667, 0.2542], ["H", 0.3333, 0.5, 0.2542], ["H", 0.5, 0.8333, 0.2542], ["H", 0.5, 0.3333, 0.2542], ["H", 0.6667, 0.6667, 0.2542], ["H", 0.8333, 0.0, 0.2542], ["H", 0.6667, 0.1667, 0.2542], ["H", 0.8333, 0.5, 0.2542], ["H", 0.0, 0.8333, 0.2542], ["H", 0.0, 0.3333, 0.2542], ["O", 0.5368, 0.1431, 0.9135], ["O", 0.7195, 0.3578, 0.7143], ["O", 0.9891, 0.625, 0.7463], ["Si", 0.5433, 0.2723, 0.7106], ["Ge", 0.7336, 0.0777, 0.8292], ["Si", 0.0596, 0.025, 0.8949], ["O", 0.9393, 0.0141, 0.7216], ["O", 0.7757, 0.9496, 0.7663], ["Si", 0.6975, 0.0403, 0.7577], ["O", 0.0232, 0.524, 0.6267], ["O", 0.5601, 0.9435, 0.8362], ["O", 0.5764, 0.264, 0.8136], ["Si", 0.8071, 0.273, 0.7058], ["Ge", 0.3017, 0.3086, 0.8065], ["O", 0.2622, 0.4396, 0.7945], ["O", 0.2892, 0.6269, 0.9649], ["O", 0.5178, 0.0282, 0.63], ["Si", 0.8985, 0.9194, 0.7505], ["O", 0.7201, 0.1329, 0.7903], ["O", 0.3213, 0.1571, 0.9665], ["O", 0.4424, 0.7204, 0.8718], ["O", 0.1823, 0.0475, 0.9185], ["O", 0.6818, 0.6879, 0.6711], ["O", 0.7058, 0.8534, 0.9643], ["Si", 0.3266, 0.3442, 0.6398], ["O", 0.0298, 0.1361, 0.6743], ["O", 0.0699, 0.4132, 0.9271], ["Ge", 0.3253, 0.7295, 0.6952], ["Ge", 0.0555, 0.2271, 0.8496], ["Si", 0.9401, 0.7146, 0.724], ["O", 0.6727, 0.3309, 0.628], ["O", 0.9709, 0.0021, 0.6253], ["O", 0.2209, 0.1222, 0.7022], ["O", 0.3614, 0.8917, 0.7104], ["O", 0.1988, 0.3519, 0.9652], ["O", 0.8537, 0.2152, 0.9633], ["Si", 0.6495, 0.4861, 0.9529], ["Si", 0.1683, 0.668, 0.6384], ["Si", 0.5076, 0.2839, 0.844], ["O", 0.4583, 0.3583, 0.7178], ["O", 0.6227, 0.439, 0.9196], ["O", 0.845, 0.6682, 0.6316], ["Si", 0.1975, 0.5217, 0.8142], ["O", 0.3353, 0.6777, 0.8222], ["Ge", 0.7461, 0.8958, 0.9276], ["O", 0.9047, 0.9317, 0.9109], ["O", 0.9651, 0.4937, 0.9659], ["O", 0.4734, 0.4817, 0.6264], ["O", 0.0364, 0.4072, 0.7553], ["O", 0.3285, 0.1984, 0.6278], ["O", 0.8223, 0.4207, 0.7832], ["O", 0.7711, 0.1567, 0.7326], ["O", 0.1837, 0.3388, 0.6255], ["Si", 0.0465, 0.0051, 0.6963], ["O", 0.1835, 0.9354, 0.8123], ["O", 0.6132, 0.7347, 0.9127], ["O", 0.2485, 0.5957, 0.7216], ["Si", 0.1173, 0.4287, 0.7242], ["O", 0.7406, 0.1928, 0.6755], ["O", 0.4318, 0.8426, 0.9193], ["O", 0.4822, 0.7572, 0.6784], ["O", 0.9803, 0.3767, 0.7023], ["O", 0.524, 0.9418, 0.7561], ["Si", 0.9148, 0.3611, 0.9424], ["O", 0.1771, 0.6739, 0.6727], ["Si", 0.844, 0.7137, 0.666], ["O", 0.6578, 0.3495, 0.9676], ["Si", 0.2955, 0.295, 0.7041], ["Si", 0.6291, 0.7991, 0.6608], ["O", 0.0354, 0.9762, 0.7728], ["O", 0.0301, 0.0154, 0.9657], ["O", 0.1714, 0.8725, 0.9641], ["O", 0.2725, 0.9416, 0.7619], ["Si", 0.1968, 0.0119, 0.7811], ["Si", 0.4062, 0.8, 0.8466], ["O", 0.1523, 0.1802, 0.8265], ["O", 0.2941, 0.8494, 0.858], ["O", 0.87, 0.6298, 0.6933], ["O", 0.8066, 0.348, 0.9164], ["Si", 0.7309, 0.289, 0.8041], ["O", 0.3099, 0.6653, 0.6255], ["O", 0.8287, 0.7463, 0.744], ["O", 0.7578, 0.9616, 0.6665], ["O", 0.0792, 0.9344, 0.8687], ["O", 0.6202, 0.799, 0.6258], ["O", 0.9657, 0.8801, 0.6707], ["O", 0.5154, 0.0146, 0.9636], ["O", 0.7962, 0.6333, 0.9644], ["Si", 0.9085, 0.0708, 0.6496], ["O", 0.8596, 0.1653, 0.6277], ["O", 0.3742, 0.135, 0.8558], ["O", 0.514, 0.4981, 0.9664], ["O", 0.0698, 0.8741, 0.7171], ["O", 0.8776, 0.0698, 0.8433], ["Ge", 0.2287, 0.9646, 0.848], ["O", 0.1967, 0.3348, 0.7243], ["Si", 0.1766, 0.0215, 0.9525], ["Si", 0.9875, 0.5135, 0.7697], ["Si", 0.6469, 0.3132, 0.9046], ["O", 0.1124, 0.4106, 0.8422], ["O", 0.325, 0.3747, 0.6732], ["Si", 0.4536, 0.7112, 0.906], ["O", 0.3407, 0.5488, 0.9171], ["O", 0.4921, 0.1474, 0.7349], ["O", 0.4997, 0.2089, 0.6777], ["O", 0.7038, 0.0321, 0.9206], ["O", 0.1692, 0.8131, 0.6265], ["O", 0.0895, 0.567, 0.7985], ["O", 0.7945, 0.2641, 0.8346], ["Ge", 0.6074, 0.185, 0.6522], ["Si", 0.2261, 0.4849, 0.9433], ["O", 0.0835, 0.1831, 0.8845], ["Si", 0.5442, 0.0095, 0.9292], ["Si", 0.405, 0.9767, 0.7404], ["O", 0.4449, 0.3871, 0.8323], ["O", 0.3082, 0.1898, 0.7817], ["O", 0.6245, 0.3386, 0.8705]]}, "structure_after_r2scan": {"lattice_angstrom": [[9.228, 5.328, 0.0], [-9.228, 5.328, 0.0], [0.0, 0.0, 46.309]], "sites_fractional": [["Si", 0.001, 0.4993, 0.591], ["Si", 0.1665, 0.8306, 0.5913], ["Si", 0.9939, 0.9964, 0.5907], ["Si", 0.1677, 0.3331, 0.5905], ["Si", 0.331, 0.6651, 0.59], ["Si", 0.3306, 0.1676, 0.5919], ["Si", 0.4982, 0.4967, 0.5912], ["Si", 0.6583, 0.8251, 0.5915], ["Si", 0.5034, 0.0029, 0.5933], ["Si", 0.6674, 0.3301, 0.5923], ["Si", 0.835, 0.6641, 0.5947], ["Si", 0.8384, 0.1624, 0.5926], ["C", 0.1652, 0.6653, 0.5763], ["C", 0.3343, 0.001, 0.5799], ["C", 0.1635, 0.1637, 0.5776], ["C", 0.3342, 0.5003, 0.5772], ["C", 0.4974, 0.8343, 0.5783], ["C", 0.5008, 0.3309, 0.5782], ["C", 0.6679, 0.6629, 0.5793], ["C", 0.8267, 0.9936, 0.5776], ["C", 0.6706, 0.1656, 0.5791], ["C", 0.8327, 0.4986, 0.5794], ["C", 0.9991, 0.8308, 0.5792], ["C", 0.0001, 0.332, 0.5785], ["Si", 0.1662, 0.6663, 0.5367], ["Si", 0.3337, 0.0004, 0.5381], ["Si", 0.1661, 0.166, 0.5373], ["Si", 0.3335, 0.5001, 0.537], ["Si", 0.4996, 0.8342, 0.5375], ["Si", 0.5003, 0.3328, 0.5376], ["Si", 0.6675, 0.6658, 0.538], ["Si", 0.8314, 0.9987, 0.5373], ["Si", 0.6676, 0.1662, 0.538], ["Si", 0.8329, 0.5, 0.538], ["Si", 0.9993, 0.8322, 0.5379], ["Si", 0.9999, 0.333, 0.5375], ["C", 0.1667, 0.5, 0.5239], ["C", 0.3333, 0.8333, 0.5239], ["C", 0.1667, 1.0, 0.5239], ["C", 0.3333, 0.3333, 0.5239], ["C", 0.5, 0.6667, 0.5239], ["C", 0.5, 0.1667, 0.5239], ["C", 0.6667, 0.5, 0.5239], ["C", 0.8333, 0.8333, 0.5239], ["C", 0.6667, 1.0, 0.5239], ["C", 0.8333, 0.3333, 0.5239], ["C", 0.0, 0.6667, 0.5239], ["C", 0.0, 0.1667, 0.5239], ["Si", 0.1667, 0.5, 0.483], ["Si", 0.3333, 0.8333, 0.483], ["Si", 0.1667, 1.0, 0.483], ["Si", 0.3333, 0.3333, 0.483], ["Si", 0.5, 0.6667, 0.483], ["Si", 0.5, 0.1667, 0.483], ["Si", 0.6667, 0.5, 0.483], ["Si", 0.8333, 0.8333, 0.483], ["Si", 0.6667, 1.0, 0.483], ["Si", 0.8333, 0.3333, 0.483], ["Si", 0.0, 0.6667, 0.483], ["Si", 0.0, 0.1667, 0.483], ["C", 0.1667, 0.6667, 0.4694], ["C", 0.3333, 0.0, 0.4694], ["C", 0.1667, 0.1667, 0.4694], ["C", 0.3333, 0.5, 0.4694], ["C", 0.5, 0.8333, 0.4694], ["C", 0.5, 0.3333, 0.4694], ["C", 0.6667, 0.6667, 0.4694], ["C", 0.8333, 0.0, 0.4694], ["C", 0.6667, 0.1667, 0.4694], ["C", 0.8333, 0.5, 0.4694], ["C", 0.0, 0.8333, 0.4694], ["C", 0.0, 0.3333, 0.4694], ["Si", 0.1667, 0.6667, 0.4286], ["Si", 0.3333, 0.0, 0.4286], ["Si", 0.1667, 0.1667, 0.4286], ["Si", 0.3333, 0.5, 0.4286], ["Si", 0.5, 0.8333, 0.4286], ["Si", 0.5, 0.3333, 0.4286], ["Si", 0.6667, 0.6667, 0.4286], ["Si", 0.8333, 0.0, 0.4286], ["Si", 0.6667, 0.1667, 0.4286], ["Si", 0.8333, 0.5, 0.4286], ["Si", 0.0, 0.8333, 0.4286], ["Si", 0.0, 0.3333, 0.4286], ["C", 1.0, 0.5, 0.4152], ["C", 0.1667, 0.8333, 0.4152], ["C", 0.0, 0.0, 0.4152], ["C", 0.1667, 0.3333, 0.4152], ["C", 0.3333, 0.6667, 0.4152], ["C", 0.3333, 0.1667, 0.4152], ["C", 0.5, 0.5, 0.4152], ["C", 0.6667, 0.8333, 0.4152], ["C", 0.5, 1.0, 0.4152], ["C", 0.6667, 0.3333, 0.4152], ["C", 0.8333, 0.6667, 0.4152], ["C", 0.8333, 0.1667, 0.4152], ["Si", 1.0, 0.5, 0.3743], ["Si", 0.1667, 0.8333, 0.3743], ["Si", 0.0, 0.0, 0.3743], ["Si", 0.1667, 0.3333, 0.3743], ["Si", 0.3333, 0.6667, 0.3743], ["Si", 0.3333, 0.1667, 0.3743], ["Si", 0.5, 0.5, 0.3743], ["Si", 0.6667, 0.8333, 0.3743], ["Si", 0.5, 1.0, 0.3743], ["Si", 0.6667, 0.3333, 0.3743], ["Si", 0.8333, 0.6667, 0.3743], ["Si", 0.8333, 0.1667, 0.3743], ["C", 0.1667, 0.6667, 0.3607], ["C", 0.3333, 0.0, 0.3607], ["C", 0.1667, 0.1667, 0.3607], ["C", 0.3333, 0.5, 0.3607], ["C", 0.5, 0.8333, 0.3607], ["C", 0.5, 0.3333, 0.3607], ["C", 0.6667, 0.6667, 0.3607], ["C", 0.8333, 0.0, 0.3607], ["C", 0.6667, 0.1667, 0.3607], ["C", 0.8333, 0.5, 0.3607], ["C", 0.0, 0.8333, 0.3607], ["C", 0.0, 0.3333, 0.3607], ["H", 0.1667, 0.6667, 0.3376], ["H", 0.3333, 0.0, 0.3376], ["H", 0.1667, 0.1667, 0.3376], ["H", 0.3333, 0.5, 0.3376], ["H", 0.5, 0.8333, 0.3376], ["H", 0.5, 0.3333, 0.3376], ["H", 0.6667, 0.6667, 0.3376], ["H", 0.8333, 0.0, 0.3376], ["H", 0.6667, 0.1667, 0.3376], ["H", 0.8333, 0.5, 0.3376], ["H", 0.0, 0.8333, 0.3376], ["H", 0.0, 0.3333, 0.3376], ["Si", 0.9941, 0.501, 0.0006], ["Si", 0.167, 0.8383, 0.9993], ["Si", 0.0023, 0.0034, 0.0006], ["Si", 0.1727, 0.3361, 0.0006], ["Si", 0.3259, 0.6609, 0.9992], ["Si", 0.3345, 0.168, 0.0015], ["Si", 0.5005, 0.5014, 0.0013], ["Si", 0.6731, 0.8373, 0.9991], ["Si", 0.5028, 0.0017, 0.9986], ["Si", 0.6644, 0.3337, 0.0023], ["Si", 0.8276, 0.6624, 0.9995], ["Si", 0.839, 0.1776, 0.9987], ["C", 0.1639, 0.6696, 0.0124], ["C", 0.3365, 0.0008, 0.0135], ["C", 0.1677, 0.1685, 0.0144], ["C", 0.3354, 0.5024, 0.0142], ["C", 0.4993, 0.8315, 0.0109], ["C", 0.4982, 0.3338, 0.0148], ["C", 0.6671, 0.6697, 0.0138], ["C", 0.8363, 0.0073, 0.0123], ["C", 0.6682, 0.1675, 0.013], ["C", 0.831, 0.5007, 0.0149], ["C", 0.9965, 0.8318, 0.0127], ["C", 0.0049, 0.3384, 0.0133], ["Si", 0.166, 0.6675, 0.0539], ["Si", 0.3342, 0.9998, 0.0542], ["Si", 0.1667, 0.1672, 0.0547], ["Si", 0.334, 0.5005, 0.0546], ["Si", 0.4995, 0.8324, 0.0534], ["Si", 0.4992, 0.3331, 0.055], ["Si", 0.6669, 0.6674, 0.0544], ["Si", 0.8341, 0.0019, 0.0539], ["Si", 0.6669, 0.1665, 0.0541], ["Si", 0.8331, 0.5006, 0.0549], ["Si", 0.9988, 0.8322, 0.054], ["Si", 0.0008, 0.3339, 0.0542], ["C", 0.1667, 0.5, 0.0678], ["C", 0.3333, 0.8333, 0.0678], ["C", 0.1667, 1.0, 0.0678], ["C", 0.3333, 0.3333, 0.0678], ["C", 0.5, 0.6667, 0.0678], ["C", 0.5, 0.1667, 0.0678], ["C", 0.6667, 0.5, 0.0678], ["C", 0.8333, 0.8333, 0.0678], ["C", 0.6667, 1.0, 0.0678], ["C", 0.8333, 0.3333, 0.0678], ["C", 0.0, 0.6667, 0.0678], ["C", 0.0, 0.1667, 0.0678], ["Si", 0.1667, 0.5, 0.1087], ["Si", 0.3333, 0.8333, 0.1087], ["Si", 0.1667, 1.0, 0.1087], ["Si", 0.3333, 0.3333, 0.1087], ["Si", 0.5, 0.6667, 0.1087], ["Si", 0.5, 0.1667, 0.1087], ["Si", 0.6667, 0.5, 0.1087], ["Si", 0.8333, 0.8333, 0.1087], ["Si", 0.6667, 1.0, 0.1087], ["Si", 0.8333, 0.3333, 0.1087], ["Si", 0.0, 0.6667, 0.1087], ["Si", 0.0, 0.1667, 0.1087], ["C", 0.1667, 0.6667, 0.1224], ["C", 0.3333, 0.0, 0.1224], ["C", 0.1667, 0.1667, 0.1224], ["C", 0.3333, 0.5, 0.1224], ["C", 0.5, 0.8333, 0.1224], ["C", 0.5, 0.3333, 0.1224], ["C", 0.6667, 0.6667, 0.1224], ["C", 0.8333, 0.0, 0.1224], ["C", 0.6667, 0.1667, 0.1224], ["C", 0.8333, 0.5, 0.1224], ["C", 0.0, 0.8333, 0.1224], ["C", 0.0, 0.3333, 0.1224], ["Si", 0.1667, 0.6667, 0.1631], ["Si", 0.3333, 0.0, 0.1631], ["Si", 0.1667, 0.1667, 0.1631], ["Si", 0.3333, 0.5, 0.1631], ["Si", 0.5, 0.8333, 0.1631], ["Si", 0.5, 0.3333, 0.1631], ["Si", 0.6667, 0.6667, 0.1631], ["Si", 0.8333, 0.0, 0.1631], ["Si", 0.6667, 0.1667, 0.1631], ["Si", 0.8333, 0.5, 0.1631], ["Si", 0.0, 0.8333, 0.1631], ["Si", 0.0, 0.3333, 0.1631], ["C", 1.0, 0.5, 0.1766], ["C", 0.1667, 0.8333, 0.1766], ["C", 0.0, 0.0, 0.1766], ["C", 0.1667, 0.3333, 0.1766], ["C", 0.3333, 0.6667, 0.1766], ["C", 0.3333, 0.1667, 0.1766], ["C", 0.5, 0.5, 0.1766], ["C", 0.6667, 0.8333, 0.1766], ["C", 0.5, 1.0, 0.1766], ["C", 0.6667, 0.3333, 0.1766], ["C", 0.8333, 0.6667, 0.1766], ["C", 0.8333, 0.1667, 0.1766], ["Si", 1.0, 0.5, 0.2175], ["Si", 0.1667, 0.8333, 0.2175], ["Si", 0.0, 0.0, 0.2175], ["Si", 0.1667, 0.3333, 0.2175], ["Si", 0.3333, 0.6667, 0.2175], ["Si", 0.3333, 0.1667, 0.2175], ["Si", 0.5, 0.5, 0.2175], ["Si", 0.6667, 0.8333, 0.2175], ["Si", 0.5, 1.0, 0.2175], ["Si", 0.6667, 0.3333, 0.2175], ["Si", 0.8333, 0.6667, 0.2175], ["Si", 0.8333, 0.1667, 0.2175], ["C", 0.1667, 0.6667, 0.2311], ["C", 0.3333, 0.0, 0.2311], ["C", 0.1667, 0.1667, 0.2311], ["C", 0.3333, 0.5, 0.2311], ["C", 0.5, 0.8333, 0.2311], ["C", 0.5, 0.3333, 0.2311], ["C", 0.6667, 0.6667, 0.2311], ["C", 0.8333, 0.0, 0.2311], ["C", 0.6667, 0.1667, 0.2311], ["C", 0.8333, 0.5, 0.2311], ["C", 0.0, 0.8333, 0.2311], ["C", 0.0, 0.3333, 0.2311], ["H", 0.1667, 0.6667, 0.2542], ["H", 0.3333, 0.0, 0.2542], ["H", 0.1667, 0.1667, 0.2542], ["H", 0.3333, 0.5, 0.2542], ["H", 0.5, 0.8333, 0.2542], ["H", 0.5, 0.3333, 0.2542], ["H", 0.6667, 0.6667, 0.2542], ["H", 0.8333, 0.0, 0.2542], ["H", 0.6667, 0.1667, 0.2542], ["H", 0.8333, 0.5, 0.2542], ["H", 0.0, 0.8333, 0.2542], ["H", 0.0, 0.3333, 0.2542], ["O", 0.5389, 0.1346, 0.9131], ["O", 0.7186, 0.3359, 0.715], ["O", 0.9854, 0.5993, 0.7446], ["Si", 0.5424, 0.2506, 0.7109], ["Ge", 0.7245, 0.049, 0.828], ["Si", 0.0549, 0.0078, 0.8948], ["O", 0.9407, 0.9925, 0.7209], ["O", 0.7753, 0.9266, 0.7652], ["Si", 0.6963, 0.0163, 0.7567], ["O", 0.023, 0.5188, 0.6263], ["O", 0.5484, 0.9173, 0.8332], ["O", 0.578, 0.2473, 0.8131], ["Si", 0.8045, 0.2508, 0.7052], ["Ge", 0.2979, 0.2836, 0.8065], ["O", 0.2594, 0.4145, 0.7939], ["O", 0.288, 0.6239, 0.9647], ["O", 0.5172, 0.0193, 0.6294], ["Si", 0.8979, 0.8956, 0.7495], ["O", 0.7176, 0.11, 0.7893], ["O", 0.319, 0.1533, 0.9661], ["O", 0.4469, 0.7092, 0.8719], ["O", 0.1797, 0.0387, 0.9183], ["O", 0.6821, 0.6761, 0.6704], ["O", 0.7036, 0.8479, 0.9646], ["Si", 0.328, 0.3369, 0.6396], ["O", 0.0303, 0.1195, 0.674], ["O", 0.0693, 0.4087, 0.9269], ["Ge", 0.3223, 0.7074, 0.6944], ["Ge", 0.045, 0.1987, 0.848], ["Si", 0.9379, 0.6915, 0.7225], ["O", 0.6707, 0.3231, 0.628], ["O", 0.9697, 0.9918, 0.625], ["O", 0.2219, 0.1003, 0.7005], ["O", 0.3549, 0.8647, 0.7112], ["O", 0.1969, 0.348, 0.9653], ["O", 0.8528, 0.2103, 0.9632], ["Si", 0.6488, 0.482, 0.9525], ["Si", 0.1676, 0.6623, 0.638], ["Si", 0.5077, 0.2643, 0.8436], ["O", 0.4564, 0.3354, 0.7184], ["O", 0.6227, 0.4321, 0.9191], ["O", 0.8419, 0.6572, 0.6304], ["Si", 0.192, 0.4954, 0.8132], ["O", 0.3282, 0.6474, 0.8232], ["Ge", 0.7463, 0.8859, 0.9282], ["O", 0.9001, 0.9118, 0.9106], ["O", 0.9653, 0.4893, 0.9657], ["O", 0.4731, 0.4759, 0.6263], ["O", 0.0343, 0.3826, 0.7542], ["O", 0.329, 0.192, 0.6273], ["O", 0.8236, 0.397, 0.7829], ["O", 0.7677, 0.1308, 0.7313], ["O", 0.186, 0.3346, 0.6257], ["Si", 0.047, 0.9856, 0.6953], ["O", 0.1755, 0.9104, 0.8127], ["O", 0.613, 0.7244, 0.9134], ["O", 0.2474, 0.5668, 0.7194], ["Si", 0.115, 0.4016, 0.7232], ["O", 0.738, 0.1773, 0.6745], ["O", 0.4346, 0.8361, 0.9188], ["O", 0.4824, 0.7442, 0.6778], ["O", 0.9781, 0.3514, 0.7014], ["O", 0.5229, 0.9173, 0.7557], ["Si", 0.9149, 0.3562, 0.9426], ["O", 0.1753, 0.6619, 0.6723], ["Si", 0.8425, 0.698, 0.6647], ["O", 0.6566, 0.3458, 0.9672], ["Si", 0.2957, 0.2728, 0.7037], ["Si", 0.6297, 0.7877, 0.6602], ["O", 0.0329, 0.9496, 0.7721], ["O", 0.0283, 0.0113, 0.9653], ["O", 0.17, 0.868, 0.964], ["O", 0.2721, 0.9174, 0.7626], ["Si", 0.1934, 0.9865, 0.7813], ["Si", 0.3995, 0.7761, 0.8462], ["O", 0.1495, 0.1549, 0.8266], ["O", 0.286, 0.8237, 0.8575], ["O", 0.8667, 0.6094, 0.6916], ["O", 0.8072, 0.3422, 0.9163], ["Si", 0.7303, 0.2661, 0.8037], ["O", 0.3103, 0.6624, 0.6251], ["O", 0.8266, 0.7229, 0.7426], ["O", 0.7596, 0.9492, 0.6664], ["O", 0.0787, 0.9184, 0.869], ["O", 0.6195, 0.792, 0.6254], ["O", 0.9679, 0.8627, 0.6695], ["O", 0.5158, 0.0086, 0.9633], ["O", 0.795, 0.6295, 0.9639], ["Si", 0.909, 0.0607, 0.6493], ["O", 0.8615, 0.1568, 0.6277], ["O", 0.3781, 0.1111, 0.8546], ["O", 0.5134, 0.4942, 0.9658], ["O", 0.0686, 0.8511, 0.7161], ["O", 0.8706, 0.04, 0.8404], ["Ge", 0.2257, 0.9437, 0.8481], ["O", 0.1927, 0.3063, 0.7241], ["Si", 0.1747, 0.0163, 0.9525], ["Si", 0.9862, 0.4901, 0.7683], ["Si", 0.6472, 0.3054, 0.9046], ["O", 0.0982, 0.3803, 0.8398], ["O", 0.3274, 0.359, 0.6735], ["Si", 0.4547, 0.7024, 0.9063], ["O", 0.3387, 0.5412, 0.9172], ["O", 0.4894, 0.1224, 0.7346], ["O", 0.4993, 0.1929, 0.6777], ["O", 0.706, 0.0232, 0.9204], ["O", 0.1679, 0.8072, 0.6264], ["O", 0.0921, 0.5476, 0.7965], ["O", 0.7878, 0.2351, 0.8344], ["Ge", 0.6064, 0.1748, 0.6514], ["Si", 0.2245, 0.4806, 0.9435], ["O", 0.0698, 0.1608, 0.8835], ["Si", 0.5468, 0.0022, 0.9292], ["Si", 0.4028, 0.9522, 0.7407], ["O", 0.4407, 0.3636, 0.832], ["O", 0.3045, 0.1643, 0.7818], ["O", 0.6241, 0.3245, 0.8701]]}, "definitions": "The barrier for holes is the channel's valence edge less the insulator's, and that for electrons is the insulator's conduction edge less the channel's. By our own rule, the glass's valence edge passes over one filled level for every 20 anions, which in oxides usually puts it 0.2 to 0.7 eV under the highest, and with nitrogen can put it further. Its conduction edge passes over up to as many empty levels that are spread over fewer than ten atoms.", "run_times": ["r²SCAN and HSE06 on the channel's crystal (8 atoms): 8 s on 16 vCPUs (Intel Xeon).", "melt, quench and vibrations of the glass with PET-MAD, 6 runs (120 atoms): 2,476 to 2,564 s each on 4 vCPUs (AMD EPYC).", "r²SCAN relaxation of the glass in the DFT code, 5 runs (120 atoms): 98 to 581 s each on 16 vCPUs (AMD EPYC, Intel Xeon).", "levels of the glass in the DFT code, once with HSE06 and twice with dielectric-dependent PBE0, 5 runs (120 atoms): 268 to 457 s each on 16 vCPUs (AMD EPYC, Intel Xeon).", "r²SCAN relaxation of the glass in the DFT code, with no result: 325 s on 16 vCPUs (AMD EPYC).", "melt and quench of the insulator on the channel with PET-MAD, 10 runs (285 atoms): 797 to 1,622 s each on 16 vCPUs (AMD EPYC, Intel Xeon).", "r²SCAN relaxation of the stack in the DFT code, 10 runs (381 atoms): 174 to 792 s each on 16 vCPUs (AMD EPYC, Intel Xeon)."]}